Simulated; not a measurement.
{"formula": "Ti2Ge", "space_group": "P-62m", "property": "orbital make-up of the electronic states", "method": {"name": "r²SCAN, with Löwdin's projections of the states", "program": "our DFT code", "known_error": "In our tests on 61 crystals, our DFT code and VASP agreed within 0.05 eV on a centre and 1 point on a share nine times in ten, but another choice of orbitals often changes a share by 10 to 60% of itself, and typically moves a centre by 0.1 eV, or by 0.3 for an early metal's d and 0.7 for a metal's p."}, "notes": ["Our DFT code projects the states on free atoms' orbitals, made orthogonal by Löwdin's method, and our own script averages over energy, so counts and shares are approximate.", "A shell's centre is the mean energy of the middle 80% of its filled states, over all its element's atoms, and its marks are the means around their 10% and 90% points. Its count includes its share of the bonds, so a formally empty shell has one too.", "Energies are from the Fermi level, and states are counted down to −17 eV. A shell may have gaps between its marks, so its centre is a mean and needn't be a level. Weight in a distant band can pull a mark far out, and the centre too.", "Densities of states are of both spins, and are converged to about 5%, except beside narrow peaks and in dips. Those at the Fermi level are averaged over about 0.1 eV, so beside a steep edge they take in its tail.", "The rest of the states lies in shells that aren't named, such as most elements' outer s, or in no orbital, as between the atoms. Most metals' empty p shells aren't projected on, so their neighbours' counts and shares take in part of that weight."], "values": {"filled_shells": {"Ti 3d": {"electrons_per_atom": 2.9, "centre_eV": -1.36, "lower_mark_eV": -4.2, "upper_mark_eV": -0.3}, "Ge 4s": {"electrons_per_atom": 1.4, "centre_eV": -9.07, "lower_mark_eV": -9.9, "upper_mark_eV": -6.8}, "Ge 4p": {"electrons_per_atom": 3.3, "centre_eV": -2.96, "lower_mark_eV": -4.6, "upper_mark_eV": -1.5}}, "states_at_the_fermi_level_per_eV_per_atom": 0.54, "mean_states_per_eV_per_atom_in_ranges_from_the_fermi_level": {"−1.5 to 0 eV": 0.96, "−0.3 to 0 eV": 0.76, "0 to 0.3 eV": 0.42, "0 to 1.5 eV": 0.77}, "shares_at_the_fermi_level_percent": {"Ti 3d": 90, "Ge 4p": 4, "the rest": 5}, "states_at_the_fermi_level_per_eV_per_atom_of_its_element": {"Ti 3d": 0.74, "Ge 4s": 0.007, "Ge 4p": 0.071}}, "structure": {"cell": {"a": 6.928, "c": 3.517}, "sites": [["Ti", "3f", 0.4032, 0, 0], ["Ti", "3g", 0.7411, 0, 0.5], ["Ge", "1a", 0, 0, 0], ["Ge", "2d", "1/3", "2/3", 0.5]], "relaxed_in": "r²SCAN", "starting_structure": "a calculated one from the Alexandria database"}, "ground_state": {"method": "r²SCAN", "program": "our DFT code", "energy_above_hull_meV_per_atom": 0, "magnetic_order": "none"}, "notes_on_the_results": {"notes": ["Within 1.5 eV of the Fermi level the density of states, per eV and atom and averaged over about 0.1 eV, is highest (1.79) at +0.75 eV. It stays above half of that from +0.63 to +1.08 eV. Within 1.5 eV of the Fermi level it is lowest (0.23) at −1.40 eV."]}, "run_times": {"this_property": ["Our DFT code, r²SCAN single point with density of states (9 atoms, 360 k-points, 2,299-point k-mesh for the density of states): 40 s on 4 vCPUs (AMD EPYC)."]}}